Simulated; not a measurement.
{"formula": "Ca2RuAuN", "space_group": "P4/mmm", "property": "band gap", "method": {"name": "HSE06, without phonons or spin–orbit coupling, but for the values that name the coupling", "program": "dft", "known_error": "In our tests HSE06 closed several narrow gaps, of up to 0.3 eV, and an optical one of 0.75 eV. A zero can also be false where the real crystal has a lower symmetry."}, "notes": ["The calculation keeps the crystal's symmetry, so it could miss a gap that needs orbitals or charges to order, or atoms to pair."], "structure": {"cell": {"a": 5.016, "c": 3.756}, "sites": [["Ca", "2e", 0, 0.5, 0.5], ["Ru", "1a", 0, 0, 0], ["Au", "1c", 0.5, 0.5, 0], ["N", "1b", 0, 0, 0.5]], "relaxed_in": "r²SCAN", "starting_structure": "a calculated one from the Alexandria database"}, "values": {"band_gap_eV": 0.0, "band_gap_with_spin_orbit_eV": 0.0}, "ground_state": {"method": "r²SCAN", "program": "dft", "energy_above_hull_meV_per_atom": 56, "band_gap_eV": 0.0, "band_gap_with_spin_orbit_eV": 0.0, "magnetic_order": "none"}, "notes_on_the_results": {"notes": ["When HSE06 is made self-consistent with spin–orbit coupling, there is still no gap."]}, "run_times": {"this_property": ["HSE06 single point with band energies (5 atoms, 224 k-points, bands at 7 k-points): 19 s on 16 vCPUs (AMD EPYC).", "HSE06 single point (5 atoms, 224 k-points): 12 s on 16 vCPUs (AMD EPYC).", "r²SCAN+SOC single point with band energies (5 atoms, 300 k-points, with a search for the band edges over many further k-points): 12 s on 16 vCPUs (AMD EPYC).", "HSE06+SOC single point with band energies (5 atoms, 224 k-points, bands at 3 k-points): 1.8 min on 16 vCPUs (AMD EPYC).", "Together these used 40 vCPU-minutes."]}}